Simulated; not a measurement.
{"formula": "C14H11N5", "space_group": "P-1", "property": "spin–orbit splittings at the band edges", "method": {"name": "r²SCAN with spin–orbit coupling", "program": "dft", "known_error": "In our tests on 11 semiconductors with no atom heavier than tellurium, r²SCAN's split-off energies were typically 5% under the measured ones (in Carrier and Wei, arXiv:cond-mat/0403409), while its gaps are usually too narrow, and its spin splittings have had only one test against measurement (Sakano et al., arXiv:1205.3005)."}, "notes": ["The bands, and so the gap, were made self-consistent with spin–orbit coupling, with no atom moved.", "The crystal has an inversion, which with time reversal keeps every level twofold, so no band's spins are split.", "Coordinates of k are in the reciprocal axes of the conventional cell.", "The remaining notes are on the crystal's structure and ground state.", "In a crystal of molecules, the gap in r²SCAN+rVV10 was typically 35 to 45% narrower than by G₀W₀ in our tests."], "values": {"r²SCAN_gap_without_the_coupling_eV": 3.03, "r²SCAN_gap_with_the_coupling_eV": 3.03, "valence_top_at": "zone-boundary point k = (0.5, −0.5, 0)", "conduction_bottom_at": "near k = (0.23, 0.4, −0.42)", "valence_spin_splitting_meV": 0, "valence_spin_splitting_coefficient_α_eV_Å": 0, "conduction_spin_splitting_meV": 0, "conduction_spin_splitting_coefficient_α_eV_Å": 0}, "structure": {"cell": {"a": 7.842, "b": 8.433, "c": 9.457, "alpha": 107.97, "beta": 105.88, "gamma": 94.15}, "sites": [["C", "2i", 0.0426, 0.4356, 0.2625], ["C", "2i", 0.0544, 0.3045, 0.1357], ["C", "2i", 0.055, 0.8762, 0.1445], ["C", "2i", 0.0728, 0.7388, 0.012], ["C", "2i", 0.0966, 0.4719, 0.755], ["C", "2i", 0.1042, 0.9545, 0.7018], ["C", "2i", 0.1105, 0.0796, 0.8435], ["C", "2i", 0.1919, 0.0811, 0.3881], ["C", "2i", 0.214, 0.6441, 0.0291], ["C", "2i", 0.2246, 0.512, 0.9006], ["C", "2i", 0.347, 0.6686, 0.1745], ["C", "2i", 0.3472, 0.832, 0.5937], ["C", "2i", 0.3802, 0.0505, 0.8551], ["C", "2i", 0.4341, 0.6956, 0.6448], ["H", "2i", 0.1049, 0.368, 0.6564], ["H", "2i", 0.1433, 0.4648, 0.3757], ["H", "2i", 0.164, 0.234, 0.1498], ["H", "2i", 0.2334, 0.7791, 0.4868], ["H", "2i", 0.3168, 0.1476, 0.4795], ["H", "2i", 0.3317, 0.4389, 0.9167], ["H", "2i", 0.3355, 0.604, 0.6534], ["H", "2i", 0.4432, 0.9147, 0.5722], ["H", "2i", 0.4968, 0.6293, 0.5593], ["H", "2i", 0.4631, 0.2504, 0.2409], ["H", "2i", 0.475, 0.9381, 0.1087], ["N", "2i", 0.0422, 0.1288, 0.4158], ["N", "2i", 0.205, 0.9611, 0.2624], ["N", "2i", 0.2789, 0.9392, 0.7121], ["N", "2i", 0.2865, 0.1371, 0.9382], ["N", "2i", 0.4622, 0.6732, 0.2836]], "relaxed_in": "r²SCAN+rVV10", "starting_structure": "a measured one from the Crystallography Open Database"}, "ground_state": {"method": "r²SCAN+rVV10", "program": "dft", "energy_above_hull_meV_per_atom": 215, "magnetic_order": "none"}, "notes_on_the_results": {"notes": ["Without the coupling, neither edge is a threefold level that lies clear of the other bands, so no split-off energy is given.", "The remaining notes are on the crystal's structure and ground state.", "Its volume ends 5% smaller than in the measured structure from which it began. The calculation leaves out thermal and zero-point expansion."]}, "run_times": {"this_property": ["r²SCAN single point, 2 runs (60 atoms): 18 s (18 k-points) and 31 s (96 k-points) on 16 vCPUs (Intel Xeon).", "r²SCAN single point with band energies, 2 runs (60 atoms, 18 k-points): 24 s (bands at 52 k-points) and 65 s (bands at 94 k-points) on 16 vCPUs (Intel Xeon).", "r²SCAN+SOC single point with band energies (60 atoms, 18 k-points, with a search for the band edges over many further k-points): 39 s on 16 vCPUs (Intel Xeon).", "Together these used 47 vCPU-minutes."]}}